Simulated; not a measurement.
{"formula": "KPaO2S", "space_group": "P4mm", "property": "relaxed structure and formation energy", "method": {"name": "r²SCAN", "program": "dft", "known_error": "On compounds of Pa to Cm in our tests, with or without rVV10, it missed over 50 measured formation enthalpies by 0.07 to 0.08 eV per atom and 147 volumes by 2.2% on average. Its competing phases and elements may have used any of our builds. Put on one zero, their energies agreed within 0.13 meV per atom in nine of ten, but about one magnetic run in fifty ended in another state."}, "notes": ["The values with spin–orbit coupling rest on a further run, with no atom moved. All the others leave it out. With Pa to Cm we haven't tested the coupling's effect on the formation energy against measurement, and it can differ much between functionals and between programs.", "The hull is built from a list of measured and predicted phases of these elements, in the same method. Most of those were relaxed by a learned potential and then loosely by DFT, which in a few left the potential's cell as it was.", "In our tests the cohesive energies of Th to Cm missed by up to 1 eV per atom.", "Our list of phases has no other structure of this formula, so none was compared.", "Few compounds of Pa have been made, so a missing competing phase is likelier than usual.", "Protactinium has no stable isotope, so this crystal is radioactive.", "Where empty 5f levels set the gap, that in r²SCAN can be far narrower than a hybrid functional's, and we haven't tested it against measurement.", "With spin–orbit coupling a gap in r²SCAN is usually too narrow, so it needn't be nearer the real one than the gap without."], "values": {"formation_energy_eV_per_atom": -2.873, "energy_above_hull_meV_per_atom": 31, "cohesive_energy_eV_per_atom": 6.05, "band_gap_eV": 2.5, "gap_is_direct": false, "least_direct_gap_eV": 2.71, "density_g_per_cm3": 5.49, "volume_Å3_per_atom": 20.21, "magnetic_order": "none", "formation_energy_with_spin_orbit_eV_per_atom": -2.891, "band_gap_with_spin_orbit_eV": 2.11, "least_direct_gap_with_spin_orbit_eV": 2.5, "dimensions_of_bonding": 3, "is_polar": true, "nearest_neighbours_Å": {"Pa–O": 2.15, "Pa–S": 2.7, "K–O": 3.06}, "neighbours": {"K": "4 O at 3.06 Å and 4 S at 3.07 Å", "Pa": "4 O at 2.15 Å and 2 S at 2.70 and 2.77 Å [PaO₄S₂ octahedron, angles 86 to 94°]", "O": "2 Pa at 2.15 Å (173° apart) and 2 K at 3.06 Å", "S": "2 Pa at 2.70 and 2.77 Å (180° apart) and 4 K at 3.07 Å"}, "shortest_distances_of_other_pairs_Å": {"K–Pa": 3.82}, "lowest_mixture_of_other_formulas": [{"formula": "K2Pa4O11", "space_group": "R-3c", "share_of_atoms": 0.425, "formation_energy_eV_per_atom": -3.594, "structure_is_by_analogy": true}, {"formula": "K3PaS4", "space_group": "P2/c", "share_of_atoms": 0.4, "formation_energy_eV_per_atom": -1.758, "structure_is_by_analogy": true}, {"formula": "Pa2O5", "space_group": "R-3m", "share_of_atoms": 0.175, "formation_energy_eV_per_atom": -3.848, "structure_is_from": "our own calculations"}], "energy_above_that_mixture_meV_per_atom": 31}, "structure": {"cell": {"a": 4.297, "c": 5.473}, "sites": [["K", "1a", 0, 0, 0], ["Pa", "1b", 0.5, 0.5, 0.4217], ["O", "2c", 0.5, 0, 0.3973], ["S", "1b", 0.5, 0.5, 0.9147]], "relaxed_in": "r²SCAN", "before_relaxation": {"source": "a calculated one from the Alexandria database", "space_group": "P4mm", "cell": {"a": 4.322, "c": 5.489}, "sites": [["K", "1a", 0, 0, 0], ["Pa", "1b", 0.5, 0.5, 0.4411], ["O", "2c", 0.5, 0, 0.4235], ["S", "1b", 0.5, 0.5, 0.9358]]}}, "notes_on_the_results": {"notes": ["DFT reaches this structure both by itself and after a learned potential has taken the relaxation's first steps. No distortion of lower symmetry was looked for, except any that an order of spins or orbitals brings, so the crystal may be unstable against one.", "Through its 4 O and 2 S, Pa shares corners with 6 Pa (Pa–O/S–Pa 173 to 180°). That count leaves out K.", "The formation energy is relative to bcc K, tetragonal Pa, O₂ molecules and orthorhombic S₈.", "No moments survive from a start with parallel spins.", "The band gap is indirect, from Γ to A. The least direct gap lies at Γ."]}, "run_times": {"relaxation_and_ground_state": ["The learned potential PET-MAD, first guess at the structure, which DFT may not use (5 atoms): 10 s on 4 vCPUs (AMD EPYC).", "r²SCAN single point, 4 runs (5 atoms): from 8 s (64 k-points) to 13 s (96 k-points, spin-polarised) on 4 vCPUs (Intel Xeon), summing to 45 s.", "r²SCAN relaxation, 2 runs (5 atoms): 10 s (64 k-points, 4 steps) and 13 s (96 k-points, 6 steps) on 4 vCPUs (Intel Xeon).", "r²SCAN single point with band energies, 2 runs (5 atoms, 96 k-points): 7 s (bands at 13 k-points) and 8 s (bands at 79 k-points) on 4 vCPUs (Intel Xeon).", "r²SCAN+SOC single point with band energies (5 atoms, 64 k-points, bands at 12 k-points): 15 s on 4 vCPUs (Intel Xeon).", "r²SCAN+SOC single point with band energies (5 atoms, 64 k-points, with a search for the band edges over many further k-points): 8 s on 16 vCPUs (Intel Xeon).", "Together these used 9.3 vCPU-minutes."]}}